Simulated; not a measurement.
{"formula": "BaSi7P10", "space_group": "P1", "property": "point defect", "of": {"defect": "Si on P's site", "site": ["P", "1a", 0.9178, 0.6393, 0.1659]}, "method": {"name": "HSE06 supercell at one k-point, with the atoms held where r²SCAN left them after a search in PBEsol, and corrected for its size", "program": "VASP 6.6.1, with our DFT code for the band gap and the permittivities, and pydefect 0.10.1 for the correction", "known_error": "This sort of defect wasn't checked systematically, but donors' levels deeper than 0.1 eV were 0.3 eV from measured ones on average, and anion vacancies' 0.5 eV."}, "notes": ["Only the nearest neighbours are listed, so longer bonds may be left out."], "values": {"host_band_gap_eV": 1.38, "stable_charges": [1, -1], "transition_levels": [{"charges": "+1/-1", "above_valence_band_eV": 0.94, "below_conduction_band_eV": 0.44}]}, "structure": {"cell": {"a": 6.218, "b": 8.157, "c": 8.203, "alpha": 106.8, "beta": 98.75, "gamma": 105.32}, "sites": [["Ba", "1a", -0.002, 0.0011, 0.0004], ["Si", "1a", 0.0407, 0.825, 0.4482], ["Si", "1a", 0.2354, 0.586, 0.0878], ["Si", "1a", 0.4145, 0.2986, 0.7394], ["Si", "1a", 0.4861, 0.6427, 0.5236], ["Si", "1a", 0.5692, 0.0114, 0.3634], ["Si", "1a", 0.6651, 0.3833, 0.1722], ["Si", "1a", 0.9463, 0.4645, 0.6196], ["P", "1a", 0.1008, 0.3566, 0.8182], ["P", "1a", 0.2087, 0.7265, 0.6459], ["P", "1a", 0.2784, 0.092, 0.4575], ["P", "1a", 0.3527, 0.4327, 0.2535], ["P", "1a", 0.4493, 0.8453, 0.0837], ["P", "1a", 0.5436, 0.1678, 0.9136], ["P", "1a", 0.6659, 0.554, 0.7262], ["P", "1a", 0.7554, 0.9069, 0.5576], ["P", "1a", 0.8352, 0.255, 0.3486], ["P", "1a", 0.9178, 0.6393, 0.1659]], "relaxed_in": "r²SCAN", "starting_structure": "a calculated one from the Open Quantum Materials Database"}, "ground_state": {"method": "r²SCAN", "program": "our DFT code", "energy_above_hull_meV_per_atom": 0, "magnetic_order": "none"}, "notes_on_the_results": {"notes": ["Charges from +1 to −1 were calculated, in a supercell of 54 atoms whose images lie 9.6 Å apart. There, at one mean-value k-point, away from Γ, VASP relaxed eleven defect structures with PBEsol, and then, with r²SCAN, the best at each charge that the defect held. A relaxation stops, often at its first step in the second functional, once it is predicted to gain under 4 meV more in the first or 8 meV in the second, and that gain is counted. One that runs out of steps may have up to 50 meV left. The size correction (after Kumagai and Oba) uses a static permittivity of 13.2 to 14.4 by axis. Of three sites it is on the one that is lowest at a charge of −1, by 0.15 and 0.62 eV in PBEsol. Its other charges were started only there, and on another site its levels may differ. Of the ten sites that P has, only three were calculated.", "VASP then ran HSE06 on three of the defect's structures and on the perfect cell, with the atoms held. Those are the states that were stable in r²SCAN or might become so, and the hybrid hasn't tested any other charge. The valence-band top is the perfect cell's highest level, moved by r²SCAN's step from its k-point to the true top, and the gap of 1.4 eV is HSE06's by our DFT code.", "As the Fermi level rises through the gap, the defect's charge goes from +1 to −1. (+1/−1) lies 0.94 eV above the valence-band top and 0.44 eV below the conduction-band bottom. It takes more than one electron at once (negative U), and there the charge 0 lies 0.14 eV higher.", "Counting from the valence-band top, the study from r²SCAN's energies, in the same gap, has (+1/−1) at 0.90 eV.", "At a charge of −1, it has 3 Si at 2.31 Å, where P had 3 Si at 2.25 to 2.28 Å. At a charge of +1, it has 3 Si at 2.32 to 2.48 Å and 1 P at 2.44 Å, where P had 3 Si at 2.25 to 2.28 Å, and lies 0.4 Å off the site, and one P atom has moved 1.1 Å towards the defect's site.", "The remaining notes are on the crystal's structure and ground state.", "At its size, the gap in r²SCAN is typically 20 to 40% too narrow, by our tests, and can be under half the real one."]}, "run_times": {"this_property": ["Our DFT code, r²SCAN single point (18 atoms, 36 k-points): 16 s on 4 vCPUs (AMD EPYC).", "Our DFT code, HSE06 single point with band energies (18 atoms, 45 k-points, bands at 5 k-points): 11 min on 32 vCPUs (AMD EPYC).", "Our DFT code, r²SCAN single point with band energies (18 atoms, 60 k-points, bands at 4 k-points): 9 s on 16 vCPUs (AMD EPYC).", "Our DFT code, r²SCAN DFPT Γ-point phonons, permittivity and Born charges with their ground state (18 atoms, 80 k-points, further k-points of its own for the field's response): 3.5 min on 16 vCPUs (AMD EPYC).", "pydefect, finite-size charge corrections, 12 runs: 2 to 3 s each on 4 vCPUs, summing to 26 s.", "Its runs, timed or not, include those on the perfect crystal, and the semilocal search for the defect's structures."]}}